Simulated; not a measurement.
{"material": "amorphous SiO₂/largely crystalline HfO₂ with an oxide layer of 75% Ga and 25% Pr", "family": "dipole layers between amorphous silica and largely crystalline hafnia", "design": {"dopant": "Ga", "codopant": "Pr", "share": 25}, "added_cations_1e14_per_cm2": {"Ga": 5.44, "Pr": 1.81}, "method": "Learned potentials made this structure. NEP89 quenched the two films, and PET-MAD relaxed them, and then, with every mass set to 25 u, melted the middle of the stack at 5000 K, held it at 3200 K for 4.5 ps, cooled it to 1400 K in 9 ps and then to 100 K, and relaxed it. r²SCAN in our DFT code at 500 eV (PAW, Γ point, dipole correction) then relaxed it for up to 12 steps, towards 0.12 eV/Å. Atoms tagged 0 stayed where the potentials put them, and those tagged 2 moved as one body. The undoped stacks' and crystalline oxides' values were calculated beforehand in our DFT code, with the same PAW files. A threshold shift is the vacuum step of a blank, which is the same stack with a layer of HfO₂, less this stack's. The learned potential is poor for open 4f shells, so it melted La in place of Pr, and only the DFT relaxation tells the two apart. There Pr is trivalent, with its 4f electrons held in the core, so their levels are left out of the gap.", "check_against_measurements": "This method missed its check: for six elements, differences between mean shifts were 0.32 V off, where 0.25 was allowed and predicting no change gives 0.44. That supports a large change's direction, and not its size. The other quantities are unchecked. No measured shift was compared for Ga. No measured shift was compared for Pr.", "limits": "There is no silicon channel, gate metal or fixed charge, and the layer was put at the interface by hand. The potentials have no explicit long-range electrostatics. PET-MAD's energies favour large dipoles more than r²SCAN's do, so it probably exaggerates differences between layers. The slab's free faces can set its gap. The melt's height is fixed by an assumed volume for each oxide, which the added thickness mostly repeats.", "note": "This is one small glass. Its step scatters from glass to glass by 0.6 to 1.2 V, depending on the layer, so only the mean of many is a prediction. A state's shares are as our DFT code divides it among the atoms, and another division would give other shares.", "caution": "Some of these results are doubtful; see the notes after them.", "zero_of_the_shifts": "The blank only adds HfO₂ to HfO₂, which should shift nothing, yet its vacuum step lies 0.26 ± 0.05 V from that of the stack with no layer, for an unknown cause. So the zero of these shifts is unsure by about that much, and those from the blank were mostly more negative than the measured ones. This layer's mean shift is negative from the blank and positive from the stack with no layer, so the calculation doesn't show which way it moves a threshold.", "threshold_shift_of_all_cells_V": {"mean": -0.034, "standard_error": 0.068, "cells": 127, "mean_from_the_stack_with_no_layer": 0.227}, "r2SCAN": {"vacuum_step_hafnia_less_silica_eV": -1.261, "slab_gap_eV": 3.907, "highest_filled_state_shares": {"O": 0.94, "Si": 0.01, "Hf": 0.01, "Pr": 0.02, "Ga": 0.03}, "lowest_empty_state_shares": {"O": 0.52, "Si": 0.01, "Hf": 0.11, "Pr": 0.03, "Ga": 0.31}, "threshold_shift_V": 0.234, "largest_force_left_eV_per_angstrom": 0.062, "dopants": {"Ga": {"effective_coordination_number": 4.11, "oxygen_bond_angstrom": 1.877, "share_of_its_oxygens_on_Si": 0.15, "share_of_its_oxygens_on_Hf": 0.75}, "Pr": {"effective_coordination_number": 5.3, "oxygen_bond_angstrom": 2.391, "share_of_its_oxygens_on_Si": 0.18, "share_of_its_oxygens_on_Hf": 0.73}}, "Si_O_Si_bridges": 46, "oxygens_on_one_Si": 4, "O_O_bonds": 0}, "structure_from_the_learned_potentials": {"cell_angstrom": [10.5, 10.5, 29.0], "elements": "O Si O Si O O O O O O Si O Si O O O O Si O Si O O O Si O O Si O O O O Si Si Si O O Si O Si O O O O O O O Si Si Si O Si O Si Si O Si O O O O Si O Si Si O O O O O O Si O O Hf O O O O O O O Hf O O Hf O O Hf Hf Hf Hf O O O O O Hf O O O O O Hf O Hf Hf Hf O Hf O Hf Hf O O O Hf O Hf Hf O O O O Hf O O O O O O Hf O O Hf O O Hf O O Hf Hf O O O Pr O O O Ga O O O Ga O O Ga O Pr O O O Ga Ga Ga", "tags": "10001100010110110101101110011001111100011100111000100111100001000000010011211212221112221112221121211221212112211211211221221222211222112112221111111111111111111111", "positions_angstrom": [[1.071, 3.233, 10.389], [8.499, 0.38, 6.635], [6.005, 5.307, 8.227], [9.253, 5.872, 7.17], [8.089, 3.742, 12.5], [6.825, 3.595, 10.245], [2.183, 1.842, 8.416], [8.112, 10.235, 8.078], [0.698, 2.908, 6.495], [6.106, 9.015, 9.415], [9.8, 2.844, 7.342], [9.177, 5.296, 10.531], [0.977, 1.864, 9.512], [5.594, 0.103, 7.608], [2.782, 3.708, 12.248], [8.995, 0.913, 11.641], [1.512, 9.627, 8.084], [6.376, 8.395, 10.868], [10.091, 1.973, 8.679], [8.814, 6.824, 10.071], [4.339, 4.123, 9.964], [7.318, 10.379, 5.623], [6.874, 0.948, 9.96], [3.97, 4.562, 11.501], [6.557, 1.761, 12.312], [7.854, 5.862, 6.338], [1.434, 7.113, 6.321], [8.381, 8.99, 16.375], [2.835, 8.257, 10.05], [1.994, 0.681, 6.055], [9.397, 4.352, 7.708], [9.437, 7.576, 12.79], [0.075, 0.703, 12.021], [1.217, 3.422, 11.982], [8.622, 8.609, 13.719], [7.037, 9.595, 11.778], [5.011, 2.874, 6.42], [5.503, 6.865, 6.12], [4.252, 7.87, 6.128], [7.264, 7.089, 10.508], [2.754, 8.379, 12.743], [0.893, 0.653, 10.599], [9.069, 6.907, 8.433], [4.816, 9.271, 5.412], [9.588, 7.83, 11.123], [3.397, 6.059, 11.486], [6.654, 3.341, 11.853], [2.5, 8.381, 8.476], [2.096, 2.129, 6.811], [8.59, 2.023, 6.612], [3.432, 7.7, 11.486], [5.71, 4.23, 5.839], [5.738, 3.947, 9.103], [9.136, 4.92, 12.111], [4.41, 1.993, 15.142], [7.415, 0.636, 11.464], [0.141, 4.486, 12.578], [1.685, 7.072, 7.94], [0.053, 6.23, 6.202], [9.991, 10.393, 6.329], [1.025, 9.971, 6.554], [5.356, 4.202, 12.342], [6.66, 10.376, 8.79], [6.28, 5.552, 6.626], [3.852, 8.416, 7.594], [5.303, 1.534, 5.538], [3.381, 3.003, 6.386], [5.571, 2.79, 7.964], [1.128, 8.597, 5.726], [0.679, 2.079, 12.766], [5.718, 0.02, 5.985], [2.946, 6.941, 5.635], [10.063, 5.322, 17.981], [6.567, 6.804, 19.465], [6.538, 9.271, 21.769], [6.64, 0.163, 17.964], [2.816, 6.325, 14.873], [6.535, 4.024, 21.77], [1.317, 5.46, 19.924], [8.288, 3.698, 23.581], [8.288, 8.95, 23.582], [4.786, 5.139, 22.063], [3.019, 5.328, 18.036], [1.33, 0.204, 19.92], [10.063, 1.356, 19.439], [10.036, 9.272, 21.765], [1.294, 1.256, 23.528], [8.286, 10.387, 22.055], [2.998, 6.857, 19.354], [3.02, 1.399, 19.449], [8.331, 4.038, 18.218], [10.04, 1.298, 21.574], [4.788, 1.256, 23.528], [3.034, 4.026, 21.771], [0.986, 8.597, 15.688], [8.634, 0.947, 14.88], [4.788, 10.386, 22.056], [3.595, 7.778, 17.451], [1.285, 3.696, 23.588], [1.288, 2.661, 19.524], [4.74, 7.951, 19.693], [6.537, 6.549, 21.579], [3.036, 7.802, 23.16], [1.598, 3.691, 16.079], [3.036, 2.549, 23.155], [1.288, 4.087, 18.124], [10.037, 2.552, 23.156], [8.479, 7.888, 19.323], [9.78, 9.78, 14.901], [1.282, 8.949, 23.582], [1.287, 5.137, 22.063], [10.115, 6.7, 19.471], [8.002, 4.052, 16.036], [3.039, 1.302, 21.568], [8.24, 0.132, 19.945], [1.261, 9.654, 17.354], [4.782, 3.696, 23.584], [4.842, 9.353, 18.115], [4.804, 4.061, 18.435], [10.04, 4.021, 21.769], [8.28, 1.259, 23.526], [8.27, 5.392, 19.896], [1.293, 6.509, 23.532], [1.285, 10.388, 22.055], [6.469, 8.079, 17.894], [3.041, 6.552, 21.576], [3.035, 9.277, 21.773], [10.036, 6.548, 21.578], [8.288, 6.508, 23.534], [3.235, 2.787, 17.845], [6.555, 1.503, 19.5], [6.535, 1.299, 21.57], [4.788, 8.946, 23.582], [6.538, 7.8, 23.16], [4.773, 2.636, 19.842], [8.325, 2.626, 19.657], [10.037, 7.804, 23.158], [1.197, 7.892, 18.858], [4.782, 0.129, 19.835], [6.535, 2.551, 23.153], [8.289, 5.138, 22.061], [4.787, 6.506, 23.538], [4.692, 4.567, 16.261], [6.45, 2.841, 17.884], [10.122, 2.64, 15.262], [9.966, 2.767, 17.73], [5.027, 7.986, 11.577], [6.575, 5.376, 17.961], [1.857, 7.669, 14.176], [5.888, 6.72, 15.49], [0.62, 0.596, 16.031], [9.97, 10.233, 18.17], [3.33, 3.132, 15.91], [4.842, 5.439, 19.917], [8.575, 6.175, 12.931], [6.723, 8.283, 15.993], [0.333, 7.183, 13.403], [6.348, 1.149, 15.672], [3.053, 10.482, 17.868], [0.256, 10.105, 13.14], [5.393, 9.555, 15.986], [3.976, 6.464, 16.163], [6.52, 5.079, 16.008], [8.221, 9.457, 18.286]]}, "structure_after_r2SCAN": {"cell_angstrom": [10.5, 10.5, 29.0], "elements": "O Si O Si O O O O O O Si O Si O O O O Si O Si O O O Si O O Si O O O O Si Si Si O O Si O Si O O O O O O O Si Si Si O Si O Si Si O Si O O O O Si O Si Si O O O O O O Si O O Hf O O O O O O O Hf O O Hf O O Hf Hf Hf Hf O O O O O Hf O O O O O Hf O Hf Hf Hf O Hf O Hf Hf O O O Hf O Hf Hf O O O O Hf O O O O O O Hf O O Hf O O Hf O O Hf Hf O O O Pr O O O Ga O O O Ga O O Ga O Pr O O O Ga Ga Ga", "tags": "10001100010110110101101110011001111100011100111000100111100001000000010011211212221112221112221121211221212112211211211221221222211222112112221111111111111111111111", "positions_angstrom": [[1.08, 3.26, 10.327], [8.499, 0.38, 6.635], [6.005, 5.307, 8.227], [9.253, 5.872, 7.17], [8.076, 3.873, 12.526], [6.85, 3.614, 10.232], [2.183, 1.842, 8.416], [8.112, 10.235, 8.078], [0.698, 2.908, 6.495], [6.163, 8.998, 9.419], [9.8, 2.844, 7.342], [9.298, 5.316, 10.58], [0.983, 1.878, 9.47], [5.594, 0.103, 7.608], [2.822, 3.725, 12.21], [9.087, 0.94, 11.541], [1.512, 9.627, 8.084], [6.481, 8.403, 10.871], [10.091, 1.973, 8.679], [8.942, 6.842, 10.099], [4.34, 4.119, 9.947], [7.318, 10.379, 5.623], [6.868, 0.965, 9.944], [4.007, 4.593, 11.475], [6.712, 1.798, 12.3], [7.854, 5.862, 6.338], [1.434, 7.113, 6.321], [9.253, 9.097, 16.192], [2.907, 8.268, 10.019], [1.994, 0.681, 6.055], [9.397, 4.352, 7.708], [9.677, 7.641, 12.848], [0.158, 0.653, 11.881], [1.285, 3.391, 11.902], [8.823, 8.684, 13.78], [7.153, 9.62, 11.751], [5.011, 2.874, 6.42], [5.503, 6.865, 6.12], [4.252, 7.87, 6.128], [7.41, 7.122, 10.559], [2.869, 8.477, 12.636], [0.963, 0.622, 10.474], [9.069, 6.907, 8.433], [4.816, 9.271, 5.412], [9.766, 7.817, 11.16], [3.429, 6.083, 11.445], [6.691, 3.383, 11.843], [2.5, 8.381, 8.476], [2.096, 2.129, 6.811], [8.59, 2.023, 6.612], [3.539, 7.721, 11.427], [5.71, 4.23, 5.839], [5.738, 3.947, 9.103], [9.222, 4.952, 12.159], [5.138, 2.304, 14.643], [7.499, 0.665, 11.409], [0.198, 4.381, 12.623], [1.685, 7.072, 7.94], [0.053, 6.23, 6.202], [9.991, 10.393, 6.329], [1.025, 9.971, 6.554], [5.388, 4.245, 12.304], [6.66, 10.376, 8.79], [6.28, 5.552, 6.626], [3.852, 8.416, 7.594], [5.303, 1.534, 5.538], [3.381, 3.003, 6.386], [5.571, 2.79, 7.964], [1.128, 8.597, 5.726], [0.844, 1.988, 12.636], [5.718, 0.02, 5.985], [2.946, 6.941, 5.635], [10.883, 5.559, 17.568], [7.386, 7.046, 19.016], [7.38, 9.534, 21.341], [7.467, 0.357, 17.575], [3.464, 6.435, 14.585], [7.377, 4.287, 21.342], [2.119, 5.716, 19.515], [9.13, 3.961, 23.153], [9.13, 9.212, 23.154], [5.628, 5.401, 21.636], [3.832, 5.495, 17.687], [2.185, 0.428, 19.448], [10.884, 1.643, 19.039], [10.878, 9.535, 21.338], [2.136, 1.519, 23.101], [9.128, 10.65, 21.628], [3.857, 7.07, 18.938], [3.888, 1.627, 19.005], [9.146, 4.292, 17.829], [10.882, 1.56, 21.146], [5.63, 1.519, 23.1], [3.876, 4.288, 21.343], [1.653, 8.723, 15.57], [9.308, 1.103, 14.706], [5.63, 10.649, 21.628], [4.44, 7.945, 17.015], [2.127, 3.959, 23.161], [2.141, 2.895, 19.11], [5.563, 8.207, 19.281], [7.379, 6.811, 21.151], [3.878, 8.065, 22.732], [2.351, 3.903, 15.707], [3.878, 2.812, 22.728], [2.102, 4.332, 17.729], [10.879, 2.814, 22.729], [9.288, 8.136, 18.975], [10.48, 9.961, 14.811], [2.124, 9.212, 23.155], [2.129, 5.399, 21.635], [10.934, 6.944, 19.053], [8.839, 4.287, 15.656], [3.881, 1.565, 21.14], [9.061, 0.392, 19.544], [2.09, 9.876, 17.129], [5.625, 3.959, 23.156], [5.705, 9.529, 17.653], [5.622, 4.291, 18.003], [10.882, 4.284, 21.342], [9.122, 1.522, 23.098], [9.113, 5.641, 19.471], [2.135, 6.771, 23.104], [2.128, 10.651, 21.627], [7.26, 8.22, 17.42], [3.883, 6.815, 21.148], [3.877, 9.539, 21.346], [10.878, 6.811, 21.151], [9.131, 6.771, 23.106], [4.096, 2.976, 17.398], [7.359, 1.736, 19.076], [7.377, 1.561, 21.142], [5.63, 9.208, 23.154], [7.38, 8.063, 22.733], [5.604, 2.899, 19.436], [9.116, 2.884, 19.257], [10.879, 8.067, 22.73], [2.039, 8.14, 18.486], [5.626, 0.373, 19.404], [7.377, 2.814, 22.726], [9.131, 5.401, 21.633], [5.629, 6.768, 23.11], [5.503, 4.823, 15.841], [7.245, 3.025, 17.43], [10.821, 2.836, 15.017], [10.772, 3.001, 17.378], [5.14, 7.936, 11.554], [7.408, 5.571, 17.541], [2.228, 7.654, 14.122], [6.692, 6.937, 15.033], [1.374, 0.749, 15.63], [10.783, 10.518, 17.814], [4.094, 3.41, 15.476], [5.676, 5.693, 19.48], [8.808, 6.237, 13.011], [7.653, 8.519, 15.367], [0.547, 7.259, 13.555], [7.048, 1.427, 15.353], [3.919, 10.688, 17.441], [0.404, 9.932, 12.838], [6.282, 9.759, 15.541], [4.839, 6.72, 15.648], [7.35, 5.32, 15.583], [9.039, 9.7, 17.961]]}, "notes_on_the_results": {"known_limit": "Where our DFT code holds a lanthanide's 4f shell in the core, it uses pslibrary's PAW files with an added f projector. That projector was set by agreement with VASP, so a repeat in VASP isn't wholly independent. "}, "run_times": ["melt and quench of 2 cells with the learned potential PET-MAD, 64 runs (164 atoms): 2,189 to 5,315 s each on 4 vCPUs (AMD EPYC, Intel Xeon).", "r²SCAN relaxation in our DFT code, 127 runs (164 atoms): 112 to 1,288 s each on 16 vCPUs (AMD EPYC, Intel Xeon).", "HSE06 single point in our DFT code, 4 runs (164 atoms): 423 to 804 s each on 16 vCPUs (AMD EPYC, Intel Xeon).", "r²SCAN relaxation in our DFT code (164 atoms): 599 s on 16 vCPUs (AMD EPYC)."]}